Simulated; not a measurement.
{"formula": "NiRh4Zn2Ge", "space_group": "P4/mmm", "property": "magnetic moments under pressure", "method": {"name": "r²SCAN, from cells of slightly less and more volume with the shape and atoms relaxed, at 0 K", "program": "dft", "known_error": "In our tests of r²SCAN on three strongly magnetic metals, the net moment's fall with pressure was within 12% of the measured one in two of them, but three times too small in YFe₂, and in 29 crystals whose d ln m/d ln V was 1 or more, another meta-GGA found no magnetic order in half, and typically differed by a factor of two in the rest."}, "notes": ["The remaining notes are on the crystal's structure and ground state.", "r²SCAN can give a metal moments that are too large, or that the real one lacks, and can choose the wrong order."], "values": {"log_moment_slope_with_log_volume": 0.76, "hydrostatic_bulk_modulus_GPa": 212}, "structure": {"cell": {"a": 4.207, "c": 5.935}, "sites": [["Ni", "1a", 0, 0, 0], ["Rh", "4i", 0, 0.5, 0.2527], ["Zn", "1b", 0, 0, 0.5], ["Zn", "1c", 0.5, 0.5, 0], ["Ge", "1d", 0.5, 0.5, 0.5]], "relaxed_in": "r²SCAN", "starting_structure": "a calculated one from the Open Quantum Materials Database"}, "ground_state": {"method": "r²SCAN", "program": "dft", "energy_above_hull_meV_per_atom": 34, "magnetic_order": "ferromagnetic"}, "notes_on_the_results": {"notes": ["With 2% less and more volume (steps of 0.02 in ln V), and the shape and atoms relaxed, in the same magnetic order, the pressure changes by +4.46 and −4.04 GPa, which is a bulk modulus of 212 GPa. Each 1% of volume changes a by 0.32% and c by 0.35%.", "The integral of the spin density's size, which is 0.35 μB per atom, changes by −1.53% when squeezed and by +1.52% when stretched, so d ln m/d ln V is 0.76. The net moment changes by −0.028 and +0.028 μB per formula unit."]}, "run_times": {"this_property": ["r²SCAN relaxation in a fixed cell, 5 runs (8 atoms, 810 k-points, spin-polarised): from 7 s (1 step) to 17 s (3 steps) on 16 vCPUs (AMD EPYC), summing to 58 s."]}}